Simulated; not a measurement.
{"formula": "BiRuSe", "space_group": "P2_1/c", "property": "elastic stiffness", "method": {"name": "r²SCAN, from the stresses under strains of about 1% with the atoms relaxed, at 0 K", "program": "dft", "known_error": "In our tests of r²SCAN on semiconductors and insulators without moments, the bulk modulus was typically 6% from the measured one (167 crystals), and the shear modulus 4%, mostly too high (57)."}, "notes": ["The constants are the independent ones, in Voigt's notation, with x along a and y in the plane of a and b.", "The first three moduli are a polycrystal's, as Hill's means of Reuss's and Voigt's bounds, and they give the sound speeds and the Debye temperature. The hydrostatic bulk modulus is a single crystal's, in the limit of zero pressure. The minimum conductivity is Cahill's estimate of what vibrations alone would carry in the same solid fully disordered, at high temperature, and isn't the crystal's.", "An elastically stable crystal can still have unstable vibrations.", "The values leave out spin–orbit coupling.", "The remaining notes are on the crystal's structure and ground state.", "Without spin–orbit coupling, the gap in r²SCAN of a compound of Pb, Bi or Po can be far wider than the real one, as it is in PbTe and Bi₂Te₃."], "structure": {"cell": {"a": 6.55, "b": 6.444, "c": 6.568, "beta": 113.34}, "sites": [["Bi", "4e", 0.145, 0.1375, 0.3749], ["Ru", "4e", 0.2966, 0.5123, 0.3024], ["Se", "4e", 0.3524, 0.6356, 0.6761]], "relaxed_in": "r²SCAN", "starting_structure": "a calculated one, made by putting other elements into a structure from the Materials Project or the Crystallography Open Database and relaxing it with the learned potential PET-OMat"}, "values": {"bulk_modulus_GPa": 118, "shear_modulus_GPa": 74.5, "young_modulus_GPa": 185, "poisson_ratio": 0.24, "elastically_stable": true, "elastic_constants_GPa": {"C11": 213, "C12": 69.3, "C13": 64.4, "C22": 250, "C23": 56.9, "C33": 218, "C44": 68.3, "C55": 66.2, "C66": 85.6, "C15": 10.1, "C25": -17.2, "C35": -8.6, "C46": -20.0}, "density_g_per_cm3": 10.2, "hydrostatic_bulk_modulus_GPa": 117, "bulk_modulus_bounds_GPa": [117, 118], "shear_modulus_bounds_GPa": [72.2, 76.7], "universal_anisotropy_index": 0.32, "bulk_over_shear_modulus": 1.58, "young_moduli_along_x_y_z_GPa": [179, 216, 192], "linear_compressibilities_along_x_y_z_per_TPa": [2.9, 2.53, 3.1], "longitudinal_sound_speed_km_per_s": 4.62, "transverse_sound_speed_km_per_s": 2.71, "mean_sound_speed_km_per_s": 3.0, "debye_temperature_K": 323, "minimum_lattice_thermal_conductivity_W_per_m_K": 0.73}, "ground_state": {"method": "r²SCAN", "program": "dft", "energy_above_hull_meV_per_atom": 0, "magnetic_order": "none"}, "run_times": {"this_property": ["r²SCAN relaxation in a fixed cell for the elastic constants, 8 runs (12 atoms, 192 k-points, 5 steps): 26 to 47 s each on 16 vCPUs (AMD EPYC), summing to 4.7 min."]}}